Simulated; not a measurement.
{"material": "amorphous Zr₉₄Sc₆ oxide", "nominal_atomic_percent": {"O": 66.33, "Sc": 2.02, "Zr": 31.65}, "how_its_cells_were_made": "The learned potential PET-MAD-S 1.6 cooled 6 melts of about 101 atoms (starting temperature 3600 to 4100 K) at 79 to 270 K/ps, with its pressure corrected to DFT's, to 45% of their starting temperature, and then to 300 K in a few ps. VASP, in r²SCAN+rVV10 without spin, then relaxed each glass's atoms and volume at 0 K. Springs kept the hot anions from pairing. So fast a quench leaves more disorder than a real glass has, and the composition may really crystallise or unmix.", "cells": 6, "density": {"method": "The volume that VASP's r²SCAN+rVV10 gave after the learned potential's quench.", "known_error": "It was 4% from the measured density (root mean square) in 45 oxide glasses and dense films.", "g_per_cm3": 5.43}, "thermal_conductivity": {"method": "Calculated by the harmonic theory of Allen and Feldman, in r²SCAN+rVV10 without spin, by our plane-wave PAW DFT code. That relaxed each cell's atoms again at its volume, to 0.003 eV/Å, and found its force constants by perturbation theory, at 500 eV and Γ. They were interpolated to 4×4×4 wavevectors, with the long-ranged forces of the Born charges. A mode's diffusivity sums its couplings to the others by the heat flux, and we gave that sum's delta function a Gaussian's standard deviation of 1.1 to 1.2 meV, which is four spacings of the lower half of the modes. The modes have Bose–Einstein statistics, and the structure is frozen at every temperature. Anharmonicity, the long free paths of sound waves, any electrons' heat and a film's interfaces are left out.", "known_error": "It usually reads low, and it failed its check on films. For about 55 bulk oxide glasses at room temperature, it gave a median 0.8 of the measured value, and 0.65 to 1.1 for eight in ten. About a quarter of those were measured as diffusivities, which we multiplied by our own heat capacities. For 19 oxide and nitride films the median was 0.8 too, but that range was 0.5 to 1.6, and it predicted the changes between one laboratory's films no better than assuming none. In–Zn and In–Ga–Zn oxides read 0.45 to 0.75, and no oxide of Hf or Zr could be checked. Other temperatures are nearly unchecked, and the cold values can be much lower still, as Si₃N₄'s was at 100 K.", "numerical_tests": "In tests on three to fourteen oxide cells each, other k-points, a higher cutoff or HSE06 moved the value at 300 K by under 2%. Twice the atoms moved Al₂O₃'s by 2%, and SiO₂'s by −1 ± 8%. VASP's force constants, with our own sum, agreed within 3% in two cells.", "at_300_k_w_per_m_k": 1.06, "its_standard_error_over_the_cells": 0.007, "by_cell_at_300_k_w_per_m_k": {"1": 1.04, "2": 1.08, "3": 1.06, "4": 1.05, "5": 1.08, "6": 1.05}, "thermal_diffusivity_at_300_k_mm2_per_s": 0.417, "by_temperature_w_per_m_k": {"100 K": 0.501, "150 K": 0.722, "200 K": 0.877, "250 K": 0.985, "300 K": 1.06, "400 K": 1.15, "500 K": 1.2, "600 K": 1.23}}, "minimum_thermal_conductivity": {"method": "Cahill and Pohl's formula, for comparison, with the speeds of sound from Voigt's averages of VASP's r²SCAN+rVV10 elastic constants. For those a learned potential proposed how the ions follow a strain.", "known_error": "For about 75 oxides and nitrides, the value at 300 K was a median 1.0 times the measured one, and 0.7 to 1.6 for eight in ten. Such cells' Young's moduli average about a fifth under the measured ones, so the speeds are probably a tenth low.", "longitudinal_and_transverse_speeds_km_per_s": [6.0, 3.09], "at_300_k_w_per_m_k": 1.1, "at_high_temperature_w_per_m_k": 1.3}, "thermodynamics": {"method": "Our harmonic sums over the same r²SCAN+rVV10 modes of our DFT code, at constant volume.", "known_error": "They weren't checked against measurements. They leave out anharmonicity, expansion, the glass transition and the configurational entropy.", "heat_capacity_j_per_g_k": {"100 K": 0.176, "150 K": 0.282, "200 K": 0.365, "250 K": 0.425, "300 K": 0.468, "400 K": 0.523, "500 K": 0.553, "600 K": 0.571}, "vibrational_entropy_at_300_k_j_per_k_and_mole_of_atoms": 18.6, "zero_point_energy_mev_per_atom": 68.3}, "vibrations": {"method": "Our sums over the same harmonic r²SCAN+rVV10 modes and Allen–Feldman diffusivities of our DFT code, with the cells pooled. A participation ratio is 1 where all atoms share a mode's energy equally.", "known_error": "They weren't checked against measurements. In four cells of various glasses, VASP's wavenumbers agreed within about 5 cm⁻¹ (root mean square). So small a cell describes the lowest band poorly, and overstates a localised mode's participation ratio.", "columns": ["per cent of the modes", "their mean diffusivity in mm²/s", "per cent of the conductivity at 300 K", "their mean participation ratio at Γ", "per cent of the infrared intensity at Γ, by the Born charges of every cell"], "by_wavenumber_per_cm": {"0 to 50": [1.0, 1.295, 4.1, 0.22, 0.1], "50 to 100": [4.9, 0.7, 10.7, 0.29, 0.8], "100 to 150": [8.3, 0.535, 13.6, 0.32, 1.5], "150 to 200": [9.0, 0.502, 13.5, 0.36, 3.9], "200 to 250": [8.9, 0.453, 11.6, 0.42, 6.4], "250 to 300": [9.2, 0.397, 10.0, 0.45, 13.1], "300 to 350": [9.0, 0.35, 8.2, 0.46, 15.0], "350 to 400": [8.4, 0.334, 6.8, 0.44, 16.7], "400 to 450": [8.0, 0.326, 5.9, 0.42, 14.7], "450 to 500": [7.6, 0.311, 5.0, 0.38, 9.6], "500 to 550": [7.1, 0.283, 3.8, 0.35, 7.5], "550 to 600": [5.6, 0.265, 2.6, 0.31, 4.3], "600 to 650": [2.8, 0.228, 1.0, 0.3, 1.6], "650 to 700": [3.8, 0.272, 1.4, 0.3, 1.4], "700 to 750": [3.3, 0.27, 1.1, 0.24, 1.7], "750 to 800": [2.5, 0.185, 0.5, 0.14, 1.1], "800 to 850": [0.4, 0.108, 0.0, 0.05, 0.4], "850 to 900": [0.1, 0.059, 0.0, 0.02, 0.2]}}, "dielectric_response": {"method": "Perturbation theory in r²SCAN+rVV10 by our DFT code, on a shifted 2×2×2 mesh, with the ions' part from the harmonic modes at Γ. One soft mode can dominate that part in a cell, so these are medians over every cell.", "known_error": "These weren't themselves checked against measurements. In 356 oxide cells both constants were a median 2% above those of a method in VASP, whose static constant erred by about 25% against measured oxides. That one was 1.6 to 1.8 times too high for five of nine films with much La or Zr, and only 0.4 to 0.6 of the four highest measured constants, those of Nb₂O₅, SrTa₂O₆, LaLuO₃ and a bismuth borate.", "electronic_dielectric_constant": 4.73, "static_dielectric_constant": 24.0, "mean_born_charges_e": {"O": -2.59, "Sc": 3.82, "Zr": 5.18}}, "notes_on_the_results": {"remarks": ["1 of the 6 melts showed Bragg peaks at first, and ended amorphous only when cooled again, faster."]}, "run_times": ["r²SCAN+rVV10 relaxation, perturbation theory with a field and Allen–Feldman sums in our DFT code, 6 runs (101 atoms): 535 to 597 s each on 16 vCPUs (AMD EPYC)."]}